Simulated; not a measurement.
{"material": "amorphous Ge₃₀S₄₀Se₃₀", "nominal_atomic_percent": {"Ge": 30.0, "S": 40.0, "Se": 30.0}, "how_its_cells_were_made": "A learned potential (a NEP) cooled 6 melts of about 100 atoms (starting temperature 1200 K) at 0.7 K/ps, under 0.3 GPa, and another, PET-MAD, annealed them. VASP, in r²SCAN+rVV10 without spin, then relaxed each glass's atoms and volume at 0 K. The melts were cooled under a load, which was chosen to bring six trial glasses near their measured densities. So fast a quench leaves more disorder than a real glass has, and the composition may really crystallise or unmix.", "cell": "Number 1 of 6. One cell's values scatter about the glass's.", "atoms_in_the_cell": {"Ge": 30, "S": 40, "Se": 30}, "structure": {"method": "A learned potential's quench, last relaxed in r²SCAN+rVV10 by our DFT code.", "cubic_cell_side_angstrom": 14.33, "positions_angstrom": {"Ge": [[0.28, 8.75, 12.73], [3.48, 0.52, 11.42], [11.73, 6.77, 12.4], [0.76, 7.89, 4.87], [9.0, 9.74, 2.46], [7.7, 1.61, 6.9], [8.06, 3.85, 1.95], [6.15, 12.67, 11.83], [7.17, 12.8, 8.5], [14.18, 11.33, 11.38], [10.82, 0.66, 11.95], [12.42, 5.71, 5.26], [3.49, 4.43, 11.34], [1.66, 10.51, 5.8], [4.58, 3.89, 6.89], [10.84, 11.77, 4.55], [2.51, 3.37, 0.23], [2.62, 3.03, 3.6], [5.32, 9.3, 11.85], [3.4, 8.64, 0.37], [5.07, 6.33, 9.65], [10.35, 8.38, 0.2], [1.32, 4.76, 6.1], [9.57, 2.35, 14.19], [5.02, 11.87, 6.7], [0.56, 0.84, 1.7], [10.18, 0.62, 4.77], [12.77, 13.24, 2.57], [6.1, 10.96, 0.43], [9.76, 4.39, 5.3]], "S": [[2.33, 5.04, 13.11], [8.45, 1.67, 1.69], [10.49, 10.47, 0.97], [12.14, 7.05, 0.27], [2.87, 6.1, 9.96], [13.09, 10.37, 13.07], [4.99, 13.18, 8.49], [2.48, 3.63, 7.61], [13.37, 7.03, 3.73], [9.48, 4.54, 0.36], [4.37, 13.19, 5.02], [8.5, 0.25, 8.53], [5.7, 4.77, 11.16], [13.75, 5.44, 7.04], [7.98, 4.74, 4.0], [2.73, 2.46, 10.57], [4.41, 11.32, 11.52], [10.48, 6.35, 6.15], [6.03, 8.36, 9.93], [1.58, 9.92, 11.33], [13.26, 0.96, 3.26], [3.78, 7.93, 12.62], [14.23, 13.16, 0.88], [6.79, 12.92, 13.95], [7.22, 11.4, 6.75], [8.79, 1.64, 12.22], [11.66, 3.87, 4.24], [0.7, 3.17, 4.7], [0.49, 2.39, 0.1], [2.59, 4.62, 2.05], [10.68, 13.1, 6.24], [1.8, 9.51, 3.77], [0.19, 9.04, 6.69], [9.36, 3.16, 7.11], [2.43, 6.44, 5.19], [2.02, 13.59, 10.23], [8.84, 7.66, 1.7], [6.94, 9.38, 13.41], [5.69, 0.41, 11.1], [5.92, 4.2, 1.3]], "Se": [[0.88, 12.74, 5.48], [4.92, 7.59, 1.89], [11.9, 0.93, 9.84], [9.7, 9.72, 4.71], [12.04, 4.51, 9.72], [3.56, 10.06, 7.11], [5.6, 6.03, 7.35], [10.29, 13.25, 2.67], [13.36, 2.68, 10.32], [13.79, 7.03, 11.29], [11.75, 1.48, 13.99], [5.93, 6.15, 0.31], [6.98, 10.94, 2.63], [2.66, 0.78, 2.79], [2.73, 13.94, 6.31], [4.74, 3.55, 4.55], [13.1, 11.48, 9.3], [7.85, 11.68, 10.49], [3.16, 0.05, 13.7], [9.93, 8.33, 12.23], [1.1, 8.12, 0.57], [10.85, 11.85, 10.09], [0.54, 13.54, 11.92], [10.9, 12.63, 12.28], [4.42, 1.98, 14.18], [3.74, 10.95, 0.74], [13.03, 11.25, 3.79], [10.66, 4.82, 11.57], [7.64, 0.61, 4.81], [5.71, 2.2, 8.06]]}}, "density": {"method": "The volume that VASP's r²SCAN+rVV10 gave after the learned potential's quench.", "known_error": "It was about 4% under the measured density in 32 chalcogenide glasses and films.", "g_per_cm3": 3.29}, "thermal_conductivity": {"method": "Calculated by the harmonic theory of Allen and Feldman, in r²SCAN+rVV10 without spin, by our plane-wave PAW DFT code. That relaxed the cell's atoms again at its volume, to 0.003 eV/Å, and found its force constants by perturbation theory, at 300 eV and Γ. They were interpolated to 4×4×4 wavevectors, with the long-ranged forces of the Born charges. A mode's diffusivity sums its couplings to the others by the heat flux, and we gave that sum's delta function a Gaussian's standard deviation of 0.54 meV, which is four spacings of the lower half of the modes. The modes have Bose–Einstein statistics, and the structure is frozen at every temperature. Anharmonicity, the long free paths of sound waves, any electrons' heat and a film's interfaces are left out.", "known_error": "It usually reads low, and it failed its check on changes. For about 35 chalcogenide glasses and films at room temperature, it gave a median of about 0.75 of the measured value, and 0.6 to 1.15 for eight in ten. Most bulk selenides read about 0.7, as did Ge₂Sb₂Te₅, the best-measured film, while one laboratory's films and two Te-rich glasses mostly read high. It followed the changes among bulk Ge–Ga–Se glasses, but among like tellurides it did worse than assuming none. Other temperatures are unchecked, and many such glasses soften or crystallise below 600 K.", "at_300_k_w_per_m_k": 0.165, "along_x_y_and_z_at_300_k_w_per_m_k": [0.186, 0.179, 0.13], "by_temperature_w_per_m_k": {"100 K": 0.139, "150 K": 0.152, "200 K": 0.159, "250 K": 0.163, "300 K": 0.165, "400 K": 0.168, "500 K": 0.169, "600 K": 0.17}}, "dielectric_response": {"method": "Perturbation theory in r²SCAN+rVV10 by our DFT code, on one shifted k-point, with the ions' part from the harmonic modes at Γ. One soft mode can dominate that part in a cell.", "known_error": "These weren't checked against measurements, and defect levels in a quenched cell's gap can inflate them. In 99 chalcogenide cells the electronic constant was a median 6% above that of a method in VASP, and the static one 9%.", "electronic_dielectric_constant": 5.0, "static_dielectric_constant": 6.71, "mean_born_charges_e": {"Ge": 2.47, "S": -1.3, "Se": -0.73}}, "run_times": ["r²SCAN+rVV10 relaxation, perturbation theory with a field and Allen–Feldman sums in our DFT code (100 atoms): 772 s on 16 vCPUs (AMD EPYC)."]}